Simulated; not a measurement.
{"formula": "HgGaCl4", "space_group": "P-1", "property": "band gap under pressure", "method": {"name": "r²SCAN+rVV10, from cells of slightly less and more volume with the shape and atoms relaxed, at 0 K", "program": "dft", "known_error": "In our tests of r²SCAN on nine mostly stiff crystals without moments, the gap's dE/d ln V was on average 1.0 eV from the measured one and its dE/dP 7 meV per GPa, though a soft crystal's error per GPa can be many times that."}, "notes": ["Its molecules, chains or layers are only weakly bound to one another, so the modulus, and any slope per GPa, is rough.", "The slopes leave out spin–orbit coupling, which can change them.", "The remaining notes are on the crystal's structure and ground state.", "In a crystal of molecules, the gap in r²SCAN+rVV10 was typically 35 to 45% narrower than by G₀W₀ in our tests."], "caution": "Some of these results are doubtful; see the notes after them.", "values": {"gap_slope_with_pressure_meV_per_GPa": -42.5, "gap_slope_with_log_volume_eV": 0.54, "least_direct_gap_slope_with_log_volume_eV": 0.96, "hydrostatic_bulk_modulus_GPa": 12.7}, "structure": {"cell": {"a": 6.346, "b": 6.369, "c": 9.275, "alpha": 83.33, "beta": 74.24, "gamma": 61.78}, "sites": [["Hg", "2i", 0.0647, 0.4887, 0.1208], ["Ga", "2i", 0.3845, 0.8518, 0.7513], ["Cl", "2i", 0.1081, 0.8305, 0.6689], ["Cl", "2i", 0.2497, 0.4693, 0.3335], ["Cl", "2i", 0.3275, 0.8337, 0.9942], ["Cl", "2i", 0.4188, 0.1719, 0.6748]], "relaxed_in": "r²SCAN+rVV10", "starting_structure": "a calculated one from the Materials Project"}, "ground_state": {"method": "r²SCAN+rVV10", "program": "dft", "energy_above_hull_meV_per_atom": 0, "band_gap_eV": 3.16, "band_gap_with_spin_orbit_eV": 3.15, "magnetic_order": "none"}, "notes_on_the_results": {"notes": ["With 2% less and more volume (steps of 0.02 in ln V), and the shape and atoms relaxed, the pressure changes by +0.28 and −0.23 GPa, which is a bulk modulus of 12.7 GPa. Each 1% of volume changes a by 0.27%, b by 0.46% and c by 0.29%, and the angles too.", "The r²SCAN+rVV10 gap changes by −10 meV when squeezed and by +12 meV when stretched, so dE/d ln V is 0.54 eV and dE/dP is −42.5 meV per GPa.", "The least direct gap changes by −18 meV when squeezed and by +20 meV when stretched, so its dE/d ln V is 0.96 eV and its dE/dP is −75.6 meV per GPa.", "A slope of under 1 eV in the volume is within the method's error, so even its sign is unsure."]}, "run_times": {"this_property": ["r²SCAN+rVV10 relaxation in a fixed cell, 11 runs (12 atoms, 144 k-points): from 12 s (1 step) to 50 s (6 steps) on 16 vCPUs (AMD EPYC), summing to 5.2 min.", "r²SCAN+rVV10 single point with band energies, 3 runs (12 atoms, 32 k-points, bands at 98 k-points): 10 to 14 s each on 16 vCPUs (AMD EPYC), summing to 35 s.", "Together these used 93 vCPU-minutes."]}}